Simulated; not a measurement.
{"formula": "NaGa3O2F6", "space_group": "P-3m1", "property": "Bader charges", "method": {"name": "r²SCAN, with Bader's analysis of the density", "program": "our DFT code", "known_error": "In our tests on over 100 crystals, our DFT code's and VASP's mean charges of an element differed by 0.01 e in the median, and by about 0.3 e at most, in perchlorates, where our DFT code's match a calculation with all the electrons."}, "notes": ["A Bader charge is not an oxidation state: in a salt it's usually smaller, and in an alloy it also counts how the atoms share the space.", "Our own script averages the atoms' charges, and gives any maximum of the density on a bond between two like atoms of a non-metal or metalloid to those atoms.", "The remaining notes are on the crystal's structure and ground state.", "The gap of a halide in r²SCAN is typically 25 to 35% too narrow, by our tests."], "values": {"mean_charges_e": {"Na": 0.92, "Ga": 2.09, "O": -1.26, "F": -0.78}, "mean_basin_volumes_Å3": {"Na": 8.2, "Ga": 7.0, "O": 15.8, "F": 14.8}}, "structure": {"cell": {"a": 5.802, "c": 5.154}, "sites": [["Na", "1a", 0, 0, 0], ["Ga", "3f", 0.5, 0, 0.5], ["O", "2d", "1/3", "2/3", 0.3307], ["F", "6i", 0.1715, 0.8285, 0.7108]], "relaxed_in": "r²SCAN", "starting_structure": "a calculated one, made by putting other elements into a structure from the Materials Project or the Crystallography Open Database and relaxing it with the learned potential PET-OMat"}, "ground_state": {"method": "r²SCAN", "program": "our DFT code", "energy_above_hull_meV_per_atom": 39, "magnetic_order": "none"}, "run_times": {"this_property": ["Our DFT code, r²SCAN single point with Bader charges (12 atoms, 336 k-points): 23 s on 4 vCPUs (Intel Xeon)."]}}